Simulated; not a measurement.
{"formula": "Ba2CuGeSi2", "space_group": "Fmmm", "property": "relaxed structure and formation energy", "method": {"name": "r²SCAN", "program": "dft", "known_error": "On alloys and other crystals with few anions or none in our tests, it missed measured formation enthalpies by 0.05 eV per atom and volumes by 1.5% on average. Its competing phases and elements may have used one too. Put on one zero, their energies agreed within 0.13 meV per atom in nine of ten, but about one magnetic run in fifty ended in another state."}, "notes": ["A learned potential took the relaxation's first steps, and DFT finished it. No distortion of lower symmetry was looked for, except any that an order of spins or orbitals brings, so the crystal may be unstable against one.", "The hull is built from a list of measured and predicted phases of these elements, in the same method. Most of those were relaxed by a learned potential and then loosely by DFT, which in a few left the potential's cell as it was.", "In our tests the cohesive energies of 22 transition metals missed by 0.4 eV per atom on average, and a compound carries its elements' errors in proportion.", "The states at the Fermi level are averaged over about 0.1 eV.", "A label such as Ba1 counts that element's sites, in the structure's order.", "The formation energy is relative to bcc Ba, fcc Cu, diamond Ge and diamond Si.", "Our list of phases has no other structure of this formula, so none was compared."], "values": {"formation_energy_eV_per_atom": -0.532, "energy_above_hull_meV_per_atom": 1, "cohesive_energy_eV_per_atom": 4.06, "band_gap_eV": 0.0, "states_at_fermi_level_per_eV_per_atom": 0.16, "unenhanced_sommerfeld_coefficient_mJ_per_K2_per_mol_of_atoms": 0.37, "density_g_per_cm3": 5.02, "volume_Å3_per_atom": 25.73, "magnetic_order": "none", "dimensions_of_bonding": 3, "is_polar": false, "nearest_neighbours_Å": {"Cu–Si": 2.37, "Ge–Si": 2.48, "Ba–Ge": 3.45}, "neighbours": {"Ba1": "4 Ge at 3.49 Å, 4 Si at 3.51 Å, 4 Cu at 3.52 Å and 6 Ba at 4.21 Å", "Ba2": "2 Ge at 3.45 Å, 8 Si (4 at 3.47 and 4 at 3.52 Å), 2 Cu at 3.50 Å and 6 Ba at 4.21 Å", "Cu": "2 Si at 2.37 Å, 1 Ge at 2.50 Å and 6 Ba (2 at 3.50 and 4 at 3.52 Å)", "Ge": "2 Si at 2.48 Å, 1 Cu at 2.50 Å and 6 Ba (2 at 3.45 and 4 at 3.49 Å)", "Si": "1 Cu at 2.37 Å, 1 Si at 2.39 Å, 1 Ge at 2.48 Å and 6 Ba (2 at 3.47, 2 at 3.51 and 2 at 3.52 Å)"}, "lowest_mixture_of_other_formulas": [{"formula": "Ba2CuSi3", "space_group": "Fddd", "share_of_atoms": 0.667, "formation_energy_eV_per_atom": -0.499, "structure_is_by_analogy": true}, {"formula": "Ba2CuGe3", "space_group": "Fmmm", "share_of_atoms": 0.333, "formation_energy_eV_per_atom": -0.602, "structure_is_from": "OQMD"}], "energy_above_that_mixture_meV_per_atom": 1}, "structure": {"cell": {"a": 8.423, "b": 10.049, "c": 14.591}, "sites": [["Ba", "8f", 0.25, 0.25, 0.25], ["Ba", "8h", 0, 0.2428, 0], ["Cu", "8i", 0, 0, 0.3382], ["Ge", "8i", 0, 0, 0.1671], ["Si", "16n", 0.2447, 0, 0.418]], "relaxed_in": "r²SCAN", "before_relaxation": {"source": "a calculated one from the Open Quantum Materials Database", "space_group": "Fmmm", "cell": {"a": 8.49, "b": 10.031, "c": 14.687}, "sites": [["Ba", "8f", 0.25, 0.25, 0.25], ["Ba", "8h", 0, 0.2435, 0], ["Cu", "8i", 0, 0, 0.3376], ["Ge", "8i", 0, 0, 0.1661], ["Si", "16n", 0.2445, 0, 0.4183]]}}, "notes_on_the_results": {"notes": ["The relaxed crystal is itself among the listed phases, one from OQMD.", "No moments survive from a start with parallel spins.", "It has no gap, as the valence and conduction bands overlap, by at least 0.42 eV."]}, "run_times": {"relaxation_and_ground_state": ["The learned potential PET-MAD, first guess at the structure, which DFT may not use (12 atoms): 12 s on 4 vCPUs (AMD EPYC).", "r²SCAN single point, 4 runs (12 atoms): from 8 s (32 k-points, spin-polarised) to 43 s (288 k-points) on 4 vCPUs (Intel Xeon), summing to 85 s.", "r²SCAN relaxation (12 atoms, 147 k-points, 5 steps): 33 s on 4 vCPUs (Intel Xeon 6975P-C).", "r²SCAN single point with band energies (12 atoms, 144 k-points, bands at 137 k-points): 3 s on one H100 GPU.", "r²SCAN single point with band energies, 3 runs (12 atoms, 144 k-points): from 19 s (bands at 18 k-points) to 1.9 min (bands at 396 k-points) on 4 vCPUs (Intel Xeon), summing to 2.6 min.", "Together these used 19 vCPU-minutes and 3 s of an H100."]}}